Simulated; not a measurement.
{"formula": "Y2Au2Sn3", "space_group": "Cmcm", "property": "Mössbauer parameters", "of": {"nucleus": "119Sn"}, "method": {"name": "r²SCAN", "program": "dft", "known_error": "In our tests its isomer shifts missed 27 measured ones by 0.12 mm/s on average, and its splittings were typically a quarter off, and too large for tin(II)."}, "notes": ["The parameters are for atoms at rest. Velocities are for the γ ray of 23.87 keV. The splitting has the sign of eQVzz, for the excited level's tabulated quadrupole moment Q of −132 mb (Stone, IAEA, INDC(NDS)-0833, 2021). A site's number counts its element's sites in the structure's order.", "The isomer shift is against CaSnO₃ or SnO₂, from the density at the nucleus by a straight line that is fitted to the measured shifts of 27 sites. How well it ranks similar crystals hasn't been tested.", "Spin–orbit coupling is left out, which can move the gradients at and beside Au and Sn. In our tests it moved some heavy elements' by next to nothing, and Bi's in Bi₂Se₃ by over half.", "Where the asymmetry is near 1, the signs and Vzz's axis say little.", "The remaining notes are on the crystal's structure and ground state.", "r²SCAN puts grey tin, the reference for Sn, about 0.1 eV per atom too far below white tin, the metal (against the real difference in Mehl et al., arXiv:2010.07168). So a metal's formation energy can be about 0.1 eV too high for each Sn atom, as our fit to measured intermetallics also finds, with a wide scatter. That changes its energy above the hull only where elemental Sn is a competing phase."], "caution": "The crystal's structure or ground state is in some doubt; see the notes after the results.", "structure": {"cell": {"a": 4.677, "b": 21.062, "c": 6.739}, "sites": [["Y", "4c", 0, 0.0235, 0.25], ["Y", "4c", 0, 0.8415, 0.25], ["Au", "8f", 0, 0.2905, 0.4891], ["Sn", "4c", 0, 0.1791, 0.25], ["Sn", "8f", 0, 0.4251, 0.0278]], "relaxed_in": "r²SCAN", "starting_structure": "a guess, made by putting other elements into a known structure and scaling its cell"}, "values": {"sites": {"Sn1": {"isomer_shift_mm_per_s": 2.25, "quadrupole_splitting_mm_per_s": -1.17, "Vzz_1e21_V_per_m2": 14.0, "asymmetry": 0.18, "Vzz_axis": "along a"}, "Sn2": {"isomer_shift_mm_per_s": 2.05, "quadrupole_splitting_mm_per_s": 1.48, "Vzz_1e21_V_per_m2": -16.0, "asymmetry": 0.85, "Vzz_axis": "along a"}}, "mean_isomer_shift_mm_per_s": 2.12}, "ground_state": {"method": "r²SCAN", "program": "dft", "energy_above_hull_meV_per_atom": 183, "magnetic_order": "none"}, "notes_on_the_results": {"notes": ["By Löwdin's projections, Sn1's valence shell holds 1.58 s and 2.87 p electrons, of which the p orbital along the axis of Vzz holds 0.87 electrons, and the two across it 1.00 each on average; Sn2's valence shell holds 1.44 s and 2.90 p electrons, of which the p orbital along the axis of Vzz holds 1.11 electrons, and the two across it 0.89 each on average. These counts move charge from anions to cations, so they compare only between sites with like neighbours, and to about 0.03 electron. In our tests such counts followed large changes of a gradient, but not always those of about 10%. In a few test crystals an s electron was worth about +3.6 mm/s of shift, and a p electron −0.4.", "The remaining notes are on the crystal's structure and ground state.", "The crystal's relaxation moved far from the starting structure."]}, "run_times": {"this_property": ["r²SCAN single point with electric field gradients, 2 runs (14 atoms): 13 s (560 k-points) and 15 s (288 k-points) on 16 vCPUs.", "r²SCAN single point (14 atoms, 288 k-points): 15 s on 16 vCPUs (AMD EPYC).", "Together these used 11 vCPU-minutes."]}}